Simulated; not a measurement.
{"formula": "CaNbPd6", "space_group": "P4/mmm", "property": "relaxed structure and formation energy", "method": {"name": "r²SCAN", "program": "dft", "known_error": "On alloys and other crystals with few anions or none in our tests, it missed measured formation enthalpies by 0.05 eV per atom and volumes by 1.5% on average. Its competing phases and elements may have used one too. Put on one zero, their energies agreed within 0.13 meV per atom in nine of ten, but about one magnetic run in fifty ended in another state."}, "notes": ["A learned potential took the relaxation's first steps, and DFT finished it. No distortion of lower symmetry was looked for, except any that an order of spins or orbitals brings, so the crystal may be unstable against one.", "The hull is built from a list of measured and predicted phases of these elements, in the same method. Most of those were relaxed by a learned potential and then loosely by DFT, which in a few left the potential's cell as it was.", "In our tests the cohesive energies of 22 transition metals missed by 0.4 eV per atom on average, and a compound carries its elements' errors in proportion.", "The states at the Fermi level are averaged over about 0.1 eV.", "A label such as Pd1 counts that element's sites, in the structure's order.", "Our list of phases has no other structure of this formula, so none was compared."], "values": {"formation_energy_eV_per_atom": -0.531, "energy_above_hull_meV_per_atom": 0, "cohesive_energy_eV_per_atom": 4.67, "band_gap_eV": 0.0, "states_at_fermi_level_per_eV_per_atom": 0.21, "unenhanced_sommerfeld_coefficient_mJ_per_K2_per_mol_of_atoms": 0.5, "density_g_per_cm3": 9.94, "volume_Å3_per_atom": 16.12, "magnetic_order": "none", "dimensions_of_bonding": 3, "is_polar": false, "nearest_neighbours_Å": {"Nb–Pd": 2.74, "Pd–Pd": 2.74, "Ca–Pd": 2.83}, "neighbours": {"Ca": "12 Pd (4 at 2.83 and 8 at 2.94 Å) [cuboctahedron]", "Nb": "12 Pd (8 at 2.74 and 4 at 2.83 Å) [cuboctahedron]", "Pd1": "4 Ca at 2.83 Å and 8 Pd at 2.94 Å [cuboctahedron]", "Pd2": "8 Pd at 2.74 Å and 4 Nb at 2.83 Å [cuboctahedron]", "Pd3": "2 Nb at 2.74 Å, 8 Pd (2 at 2.74, 4 at 2.83 and 2 at 2.94 Å) and 2 Ca at 2.94 Å [cuboctahedron]"}, "lowest_mixture_of_other_formulas": [{"formula": "CaPd2", "space_group": "Fd-3m", "share_of_atoms": 0.375, "formation_energy_eV_per_atom": -0.716, "structure_is_from": "the Materials Project"}, {"formula": "NbPd5", "space_group": "Cmmm", "share_of_atoms": 0.375, "formation_energy_eV_per_atom": -0.357, "structure_is_from": "Alexandria"}, {"formula": "NbPd3", "space_group": "Pmmn", "share_of_atoms": 0.25, "formation_energy_eV_per_atom": -0.442, "structure_is_from": "the Materials Project"}], "energy_above_that_mixture_meV_per_atom": -18}, "structure": {"cell": {"a": 4.002, "c": 8.051}, "sites": [["Ca", "1a", 0, 0, 0], ["Nb", "1b", 0, 0, 0.5], ["Pd", "1c", 0.5, 0.5, 0], ["Pd", "1d", 0.5, 0.5, 0.5], ["Pd", "4i", 0, 0.5, 0.268]], "relaxed_in": "r²SCAN", "before_relaxation": {"source": "a calculated one from the Alexandria database", "space_group": "P4/mmm", "cell": {"a": 4.041, "c": 8.113}, "sites": [["Ca", "1a", 0, 0, 0], ["Nb", "1b", 0, 0, 0.5], ["Pd", "1c", 0.5, 0.5, 0], ["Pd", "1d", 0.5, 0.5, 0.5], ["Pd", "4i", 0, 0.5, 0.2675]]}}, "notes_on_the_results": {"notes": ["The formation energy is relative to fcc Ca, bcc Nb and fcc Pd (ferromagnetic in r²SCAN, unlike the real metal; the moments lower that metal by about 10 meV per Pd atom).", "The relaxed crystal is itself among the listed phases, one from Alexandria.", "No lower state came from starting with parallel or opposed spins."]}, "run_times": {"relaxation_and_ground_state": ["The learned potential PET-MAD, first guess at the structure, which DFT may not use (8 atoms): 13 s on 4 vCPUs (AMD EPYC).", "r²SCAN single point, 10 runs: from 9 s (8 atoms, 294 k-points, light settings) to 32 s (16 atoms, 150 k-points, spin-polarised, light settings) on 4 vCPUs (AMD EPYC), summing to 2.7 min.", "r²SCAN single point, 2 runs (16 atoms, spin-polarised, light settings): 12 s (196 k-points) and 13 s (150 k-points) on 16 vCPUs (AMD EPYC).", "r²SCAN relaxation (8 atoms, 294 k-points, 5 steps): 18 s on 4 vCPUs (AMD EPYC).", "r²SCAN single point with band energies (8 atoms, 384 k-points, bands at 160 k-points): 19 s on 4 vCPUs (AMD EPYC).", "Together these used 21 vCPU-minutes."]}}